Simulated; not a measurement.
{"formula": "PrPt2", "space_group": "Fd-3m", "property": "relaxed structure and ground state", "method": {"name": "r²SCAN", "program": "our DFT code", "spin_orbit_shift_from": {"band gap": "r²SCAN+SOC in VASP", "formation energy": "r²SCAN+SOC in VASP"}, "in_general": "The crystal is relaxed with density functional theory in our DFT code, a plane-wave PAW code, using r²SCAN, a meta-GGA functional, with spin. DFT starts from a learned potential's guess (PET-MAD or PET-OMat) where that lies near the starting structure, and from the starting structure too where the guess goes far. A few collinear magnetic orders are tried wherever a moment survives, and the relaxation keeps the starting symmetry unless such an order lowers it. All this is at 0 K, for perfectly ordered crystals, without zero-point energy, spin–orbit coupling, a Hubbard U or long-range dispersion forces.", "caveats": ["Holding 4f in the core leaves false steps in formation energy. Beyond La's own error against measurement, our sesquioxides in plain r²SCAN are bound too weakly by 0.4 eV for each Pr, 0.25 for Nd and 0.1 for Sm, and too strongly by up to 0.1 for Tb to Er and 0.2 for Tm.", "The steps are smaller in alloys. The energy above competing phases mostly cancels these steps. A frozen 4f shell overstates the lanthanides' contraction. In our r²SCAN tests against measured cells, insulators' volumes were typically 2% too large with Pr or Nd and 1 to 2% too small with Dy to Tm, against 0.5% too large with Y, La or Lu.", "Our PAW files hold the 4f electrons of Pr in the core, as those of a trivalent ion, so its 4f moments and levels are left out unless a method treats that shell by name."]}, "notes": ["Pr is calculated as trivalent, with its 4f electrons held in the core, so their moment and levels are left out. Its PAW file is pslibrary's, regenerated by Quantum ESPRESSO 7.5's atomic code with an added f projector that was set by agreement with VASP.", "Holding 4f in the core leaves false steps in formation energy. Beyond La's own error against measurement, our sesquioxides in plain r²SCAN are bound too weakly by 0.4 eV for each Pr, 0.25 for Nd and 0.1 for Sm, and too strongly by up to 0.1 for Tb to Er and 0.2 for Tm. Gd's and Lu's, with 4f in the valence, are 0.15 and 0.2 too weak on that scale. The steps are smaller in alloys. The energy above competing phases mostly cancels these steps. A frozen 4f shell overstates the lanthanides' contraction. In our r²SCAN tests against measured cells, insulators' volumes were typically 2% too large with Pr or Nd and 1 to 2% too small with Dy to Tm, against 0.5% too large with Y, La or Lu."], "values": {"volume_Å3_per_atom": 19.69, "density_g_per_cm3": 14.93, "formation_energy_eV_per_atom": -1.11, "band_gap_eV": 0.0, "formation_energy_with_spin_orbit_eV_per_atom": -1.082, "band_gap_with_spin_orbit_eV": 0.0, "magnetic_order_without_4f_moments": "none"}, "structure": {"origin_choice": 2, "cell": {"a": 7.79}, "sites": [["Pr", "8a", 0.125, 0.125, 0.125], ["Pt", "16d", 0.5, 0.5, 0.5]], "relaxed_in": "r²SCAN", "starting_structure": "a measured one from the Crystallography Open Database", "before_relaxation": {"space_group": "Fd-3m", "origin_choice": 2, "cell": {"a": 7.709}, "sites": [["Pr", "8a", 0.125, 0.125, 0.125], ["Pt", "16d", 0.5, 0.5, 0.5]]}}, "measured": ["Measured at an unlisted temperature: a = 7.709 Å (Cryst. Electr. Field Eff. f-Electron Magn., Proc. 4th Int. Conf. 1981, 13, 1982; COD 1538203). The relaxed volume is 3.2% larger."], "notes_on_the_results": {"notes": ["Relaxed PrPt₂: space group Fd-3m, 6 atoms in the primitive cell, 19.69 Å³ per atom, 14.93 g/cm³", "Neighbours: Pr has 12 Pt at 3.23 Å and 4 Pr at 3.37 Å. Pt has 6 Pt at 2.75 Å and 6 Pr at 3.23 Å [icosahedron].", "Formation energy: −1.110 eV per atom, from double hcp Pr (space group P6_3/mmc) and fcc Pt (space group Fm-3m).", "Magnetism: no moments. No lower state came from starting with parallel spins. Pr's 4f moment is left out, since its 4f electrons are held in the core.", "Band gap (r²SCAN): none, so it is a metal. Its electrons could fill whole bands, but these overlap the next by at least 0.81 eV. The density of states at the Fermi level, averaged over about 0.1 eV, is 0.26 per eV per atom.", "In VASP's r²SCAN it is a metal with spin–orbit coupling and without it. The coupling lowers the density of states at the Fermi level by 0.01 per eV per atom, which would take the value in our DFT code's r²SCAN to 0.25.", "In VASP's r²SCAN the coupling raises the formation energy by 0.028 eV per atom, which would take the value in our DFT code's r²SCAN to −1.082."]}, "run_times": {"this_calculation": ["The learned potential PET-OMat, first guess at the structure, which DFT may not use (6 atoms): 7 s on 4 vCPUs (Intel Xeon).", "Our DFT code, r²SCAN single point, 5 runs (6 atoms): from 3 s (7×7×7 k-mesh, light settings) to 5 s (7×7×7 k-mesh, spin-polarised, light settings) on 4 vCPUs (AMD EPYC), summing to 21 s.", "Our DFT code, r²SCAN relaxation (6 atoms, 7×7×7 k-mesh, 3 steps): 6 s on 4 vCPUs (AMD EPYC).", "Our DFT code, r²SCAN single point with band energies, 4 runs (6 atoms, 7×7×7 k-mesh): from 4 s (bands at 28 k-points) to 7 s (bands at 234 k-points) on 4 vCPUs (AMD EPYC), summing to 21 s."]}}